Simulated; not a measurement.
{"material": "amorphous SiO₂/largely crystalline HfO₂ with an oxide layer of 75% Gd and 25% Zr", "family": "dipole layers between amorphous silica and largely crystalline hafnia", "design": {"dopant": "Zr", "codopant": "Gd", "share": 75}, "added_cations_1e14_per_cm2": {"Gd": 5.44, "Zr": 1.81}, "method": "Learned potentials made this structure. NEP89 quenched the two films, and PET-MAD relaxed them, and then, with every mass set to 25 u, melted the middle of the stack at 5000 K, held it at 3200 K for 4.5 ps, cooled it to 1400 K in 9 ps and then to 100 K, and relaxed it. r²SCAN in VASP at 420 eV (PAW, Γ point, dipole correction) then relaxed it for up to 12 steps, towards 0.12 eV/Å. Atoms tagged 0 stayed where the potentials put them, and those tagged 2 moved as one body. A threshold shift is the vacuum step of a blank, which is the same stack with a layer of HfO₂, less this stack's. The learned potential is poor for open 4f shells, so it melted Y in place of Gd, and only the DFT relaxation tells the two apart. There Gd is trivalent, with its 4f electrons held in the core, so their levels are left out of the gap. Our DFT code has no PAW file of Eu, Gd or Yb with 4f in the core, so VASP calculated these cells. The undoped ones are our DFT code's.", "check_against_measurements": "This method missed its check: for six elements, differences between mean shifts were 0.32 V off, where 0.25 was allowed and predicting no change gives 0.44. That supports a large change's direction, and not its size. The other quantities are unchecked. Measured with Gd alone, in other stacks: about −0.35 V from a cap of unknown dose, though +0.11 V without the gate's silicon overlayer (Caraveo-Frescas et al., Applied Physics Letters, 2012). No measured shift was compared for Zr.", "limits": "There is no silicon channel, gate metal or fixed charge, and the layer was put at the interface by hand. The potentials have no explicit long-range electrostatics. PET-MAD's energies favour large dipoles more than r²SCAN's do, so it probably exaggerates differences between layers. The slab's free faces can set its gap. The melt's height is fixed by an assumed volume for each oxide, which the added thickness mostly repeats.", "note": "This is one small glass. Its step scatters from glass to glass by 0.6 to 1.2 V, depending on the layer, so only the mean of many is a prediction. A state's shares are of its weight inside VASP's PAW spheres, and another division would give other shares.", "zero_of_the_shifts": "The blank only adds HfO₂ to HfO₂, which should shift nothing, yet its vacuum step lies 0.26 ± 0.05 V from that of the stack with no layer, for an unknown cause. So the zero of these shifts is unsure by about that much, and those from the blank were mostly more negative than the measured ones. This layer's mean shift is negative from the blank and positive from the stack with no layer, so the calculation doesn't show which way it moves a threshold.", "threshold_shift_of_all_cells_V": {"mean": -0.244, "standard_error": 0.07, "cells": 128, "mean_from_the_stack_with_no_layer": 0.021}, "r2SCAN": {"vacuum_step_hafnia_less_silica_eV": -1.204, "slab_gap_eV": 4.16, "highest_filled_state_shares": {"O": 0.94, "Si": 0.01, "Hf": 0.02, "Gd": 0.04, "Zr": 0.0}, "lowest_empty_state_shares": {"O": 0.18, "Si": 0.0, "Hf": 0.16, "Gd": 0.23, "Zr": 0.42}, "threshold_shift_V": -0.165, "largest_force_left_eV_per_angstrom": 0.441, "dopants": {"Gd": {"effective_coordination_number": 5.36, "oxygen_bond_angstrom": 2.29, "share_of_its_oxygens_on_Si": 0.39, "share_of_its_oxygens_on_Hf": 0.75}, "Zr": {"effective_coordination_number": 5.04, "oxygen_bond_angstrom": 2.036, "share_of_its_oxygens_on_Si": 0.1, "share_of_its_oxygens_on_Hf": 0.9}}, "Si_O_Si_bridges": 41, "oxygens_on_one_Si": 14, "O_O_bonds": 0}, "structure_from_the_learned_potentials": {"cell_angstrom": [10.5, 10.5, 29.0], "elements": "O O Si O O O O Si Si O O Si O O O Si O O Si Si Si O O Si O O O Si O O Si Si O O O O O Si Si O O O Si Si O O Si O O Si O O O O O O O O O Si O Si Si O O O O Si Si O O Si Hf O O O Hf Hf O O O Hf O Hf O Hf Hf O O Hf Hf O O O O Hf O O O O Hf Hf O Hf Hf O O O O O O O O O Hf Hf Hf Hf O O O O O Hf O O Hf O O O O Hf O O O Hf Hf O O O Hf O O O Gd Gd O O Zr O O Zr O O Gd O Gd O O O O Gd Gd O O", "tags": "100010111010110001101101111100110011101101010001000101011110010100001000112212121111212222222122211212122112112211121222122111111112122211221221111111111111111111111", "positions_angstrom": [[9.661, 2.198, 10.845], [0.514, 7.755, 8.006], [7.578, 5.099, 6.045], [5.448, 2.96, 7.399], [0.023, 10.098, 10.895], [6.96, 9.418, 5.828], [7.888, 7.226, 14.779], [8.133, 2.955, 10.862], [2.571, 0.582, 9.378], [1.35, 4.02, 5.46], [5.531, 9.346, 19.363], [0.034, 3.964, 6.445], [1.232, 1.482, 9.428], [3.805, 1.733, 15.285], [3.249, 5.728, 5.691], [6.077, 6.374, 8.299], [7.47, 6.648, 5.471], [10.052, 5.961, 9.88], [10.326, 0.881, 10.009], [3.808, 7.034, 6.455], [4.073, 3.829, 11.293], [5.295, 4.702, 11.924], [5.039, 7.69, 5.626], [7.765, 0.694, 12.518], [1.548, 7.116, 11.812], [7.705, 0.095, 10.971], [7.172, 2.323, 9.746], [5.506, 6.233, 11.352], [6.71, 7.757, 7.732], [0.316, 5.029, 7.636], [6.702, 0.75, 9.778], [2.504, 2.755, 14.966], [4.504, 6.445, 7.829], [2.979, 3.756, 7.532], [7.687, 2.374, 12.345], [2.87, 0.199, 10.913], [8.182, 4.538, 10.825], [4.164, 3.02, 8.356], [9.452, 5.502, 11.34], [6.769, 0.291, 13.729], [4.05, 3.232, 5.208], [2.696, 4.667, 11.434], [5.555, 2.891, 5.793], [6.422, 7.025, 14.176], [9.461, 0.794, 8.639], [3.743, 1.508, 8.764], [9.966, 0.881, 7.109], [4.052, 2.37, 11.981], [0.534, 10.145, 6.797], [2.902, 4.169, 5.941], [2.411, 9.718, 8.536], [6.242, 6.307, 9.904], [6.595, 4.036, 5.281], [4.178, 10.458, 13.098], [0.008, 2.388, 6.833], [5.723, 5.755, 15.009], [5.349, 0.538, 10.63], [4.042, 6.866, 11.074], [2.047, 6.182, 9.352], [0.559, 6.25, 8.647], [9.084, 4.483, 5.879], [4.148, 0.745, 11.721], [1.488, 8.949, 7.45], [4.475, 3.784, 9.72], [8.576, 0.774, 6.299], [6.12, 1.372, 5.618], [6.996, 5.216, 7.58], [7.029, 0.372, 6.554], [2.526, 6.248, 10.923], [2.605, 8.134, 6.565], [6.599, 0.377, 8.178], [6.583, 7.89, 6.107], [4.268, 0.424, 19.7], [3.063, 9.148, 20.094], [6.529, 5.721, 23.784], [1.61, 0.473, 21.978], [7.076, 2.397, 18.243], [2.721, 9.22, 22.26], [0.455, 4.118, 18.146], [9.387, 3.972, 21.779], [10.098, 5.531, 15.682], [4.347, 3.967, 19.624], [5.394, 8.23, 14.638], [9.625, 3.941, 19.749], [4.087, 2.223, 23.748], [4.406, 7.556, 19.631], [0.135, 0.47, 23.365], [4.14, 0.474, 21.784], [9.336, 2.223, 23.739], [2.724, 2.223, 22.269], [7.971, 5.721, 22.256], [9.334, 5.726, 23.735], [6.531, 9.216, 23.784], [8.698, 9.26, 16.566], [1.278, 2.221, 23.792], [5.386, 0.468, 23.369], [4.138, 3.97, 21.785], [3.072, 2.285, 20.168], [5.51, 5.756, 19.867], [6.857, 3.969, 21.977], [6.962, 5.726, 18.476], [5.384, 7.468, 23.362], [3.006, 5.757, 20.171], [5.385, 3.969, 23.37], [7.973, 2.22, 22.262], [8.225, 9.117, 19.925], [5.752, 7.321, 17.789], [1.608, 3.971, 21.979], [8.292, 7.227, 18.007], [8.004, 0.599, 18.22], [9.385, 7.47, 21.773], [6.857, 0.47, 21.975], [3.052, 4.179, 18.155], [0.253, 5.786, 20.016], [4.667, 10.217, 15.012], [0.132, 3.971, 23.368], [7.152, 9.11, 17.947], [2.721, 5.723, 22.262], [1.277, 5.724, 23.786], [9.389, 0.475, 21.777], [1.593, 2.374, 13.652], [4.135, 7.468, 21.778], [6.53, 2.217, 23.788], [9.652, 0.397, 19.541], [8.128, 2.458, 20.072], [0.153, 2.186, 19.882], [10.241, 2.516, 13.042], [5.761, 4.164, 17.815], [0.434, 7.308, 17.807], [5.445, 2.106, 19.355], [3.153, 0.5, 18.122], [0.132, 7.47, 23.36], [0.347, 0.495, 17.904], [1.604, 7.471, 21.968], [4.088, 9.219, 23.734], [7.971, 9.22, 22.254], [9.537, 7.524, 15.865], [3.299, 9.13, 15.968], [6.855, 7.47, 21.967], [1.279, 9.218, 23.784], [9.646, 7.524, 19.608], [9.336, 9.222, 23.73], [4.086, 5.724, 23.74], [8.191, 5.644, 20.096], [1.77, 9.278, 17.944], [1.755, 2.197, 18.308], [6.134, 10.121, 16.482], [9.375, 2.584, 14.851], [1.692, 5.745, 18.599], [0.274, 9.176, 19.732], [6.322, 6.938, 12.559], [9.99, 3.807, 16.327], [3.268, 4.192, 15.02], [8.417, 4.033, 17.933], [0.038, 8.441, 12.403], [9.252, 0.525, 13.196], [8.132, 0.562, 15.462], [6.915, 2.283, 16.23], [0.167, 8.372, 14.618], [10.174, 4.356, 12.325], [9.153, 6.842, 12.124], [4.193, 7.155, 16.105], [5.287, 3.648, 15.554], [1.347, 2.765, 16.147], [3.098, 7.262, 18.07]]}, "structure_after_r2SCAN": {"cell_angstrom": [10.5, 10.5, 29.0], "elements": "O O Si O O O O Si Si O O Si O O O Si O O Si Si Si O O Si O O O Si O O Si Si O O O O O Si Si O O O Si Si O O Si O O Si O O O O O O O O O Si O Si Si O O O O Si Si O O Si Hf O O O Hf Hf O O O Hf O Hf O Hf Hf O O Hf Hf O O O O Hf O O O O Hf Hf O Hf Hf O O O O O O O O O Hf Hf Hf Hf O O O O O Hf O O Hf O O O O Hf O O O Hf Hf O O O Hf O O O Gd Gd O O Zr O O Zr O O Gd O Gd O O O O Gd Gd O O", "tags": "100010111010110001101101111100110011101101010001000101011110010100001000112212121111212222222122211212122112112211121222122111111112122211221221111111111111111111111", "positions_angstrom": [[9.643, 2.305, 10.782], [0.514, 7.755, 8.006], [7.578, 5.099, 6.045], [5.448, 2.96, 7.399], [0.063, 10.217, 10.916], [6.96, 9.418, 5.828], [8.046, 7.872, 14.467], [8.123, 3.077, 10.789], [2.547, 0.61, 9.352], [1.35, 4.02, 5.46], [5.547, 9.753, 19.068], [0.034, 3.964, 6.445], [1.222, 1.538, 9.372], [3.909, 1.962, 14.954], [3.249, 5.728, 5.691], [6.077, 6.374, 8.299], [7.47, 6.648, 5.471], [10.034, 6.021, 9.851], [10.322, 0.961, 9.989], [3.808, 7.034, 6.455], [4.134, 3.908, 11.27], [5.352, 4.812, 11.963], [5.039, 7.69, 5.626], [7.772, 0.858, 12.458], [1.576, 7.158, 11.818], [7.741, 0.227, 10.93], [7.206, 2.416, 9.65], [5.542, 6.364, 11.324], [6.71, 7.757, 7.732], [0.316, 5.029, 7.636], [6.738, 0.839, 9.729], [2.699, 3.057, 14.614], [4.504, 6.445, 7.829], [2.979, 3.756, 7.532], [7.577, 2.534, 12.256], [2.866, 0.36, 10.906], [8.18, 4.653, 10.829], [4.164, 3.02, 8.356], [9.472, 5.604, 11.319], [6.771, 0.518, 13.661], [4.05, 3.232, 5.208], [2.751, 4.713, 11.41], [5.555, 2.891, 5.793], [6.619, 7.365, 14.005], [9.461, 0.794, 8.639], [3.743, 1.508, 8.764], [9.966, 0.881, 7.109], [4.264, 2.468, 12.005], [0.534, 10.145, 6.797], [2.902, 4.169, 5.941], [2.411, 9.718, 8.536], [6.256, 6.306, 9.885], [6.595, 4.036, 5.281], [4.265, 10.468, 12.959], [0.008, 2.388, 6.833], [6.108, 5.982, 14.785], [5.375, 0.624, 10.545], [4.056, 6.918, 11.037], [2.046, 6.188, 9.351], [0.559, 6.25, 8.647], [9.084, 4.483, 5.879], [4.211, 0.833, 11.653], [1.488, 8.949, 7.45], [4.524, 3.809, 9.708], [8.576, 0.774, 6.299], [6.12, 1.372, 5.618], [6.996, 5.216, 7.58], [7.029, 0.372, 6.554], [2.538, 6.293, 10.911], [2.605, 8.134, 6.565], [6.599, 0.377, 8.178], [6.583, 7.89, 6.107], [4.242, 0.816, 19.3], [3.077, 9.576, 19.728], [6.552, 6.165, 23.375], [1.633, 0.917, 21.569], [7.039, 2.858, 17.848], [2.744, 9.664, 21.851], [0.484, 4.554, 17.776], [9.41, 4.415, 21.371], [9.938, 5.944, 15.308], [4.404, 4.373, 19.251], [5.49, 8.442, 14.492], [9.625, 4.365, 19.354], [4.11, 2.667, 23.34], [4.378, 7.991, 19.266], [0.158, 0.914, 22.956], [4.163, 0.918, 21.375], [9.358, 2.667, 23.331], [2.747, 2.667, 21.86], [7.994, 6.164, 21.847], [9.357, 6.17, 23.327], [6.554, 9.66, 23.376], [8.817, 9.634, 16.482], [1.301, 2.665, 23.383], [5.409, 0.911, 22.96], [4.16, 4.414, 21.376], [3.094, 2.692, 19.765], [5.509, 6.228, 19.561], [6.879, 4.412, 21.568], [6.941, 6.134, 18.185], [5.407, 7.912, 22.954], [3.027, 6.208, 19.804], [5.408, 4.413, 22.961], [7.996, 2.664, 21.853], [8.258, 9.554, 19.573], [5.757, 7.725, 17.47], [1.63, 4.415, 21.57], [8.305, 7.599, 17.688], [8.009, 1.064, 17.85], [9.408, 7.914, 21.364], [6.88, 0.913, 21.566], [3.111, 4.642, 17.795], [0.264, 6.216, 19.658], [4.753, 10.465, 14.869], [0.155, 4.415, 22.959], [7.147, 9.477, 17.723], [2.744, 6.166, 21.854], [1.3, 6.167, 23.377], [9.412, 0.918, 21.368], [1.764, 2.486, 13.364], [4.158, 7.912, 21.37], [6.553, 2.661, 23.38], [9.678, 0.84, 19.092], [8.106, 2.942, 19.669], [0.15, 2.607, 19.458], [10.402, 2.63, 12.886], [5.824, 4.561, 17.705], [0.416, 7.652, 17.44], [5.435, 2.441, 18.957], [3.146, 0.846, 17.688], [0.155, 7.914, 22.951], [0.29, 1.007, 17.384], [1.627, 7.915, 21.559], [4.11, 9.663, 23.326], [7.994, 9.664, 21.846], [9.582, 7.911, 15.745], [3.36, 9.308, 15.648], [6.878, 7.914, 21.558], [1.302, 9.662, 23.376], [9.69, 7.95, 19.249], [9.359, 9.665, 23.321], [4.108, 6.167, 23.331], [8.22, 6.064, 19.733], [1.709, 9.68, 17.239], [1.807, 2.617, 17.901], [6.202, 10.476, 16.281], [9.516, 2.86, 14.63], [1.732, 6.156, 18.265], [0.284, 9.626, 19.208], [6.399, 7.165, 12.403], [10.022, 4.236, 15.994], [3.586, 4.429, 14.422], [8.454, 4.455, 17.538], [0.087, 8.555, 12.427], [9.274, 0.743, 13.102], [8.261, 0.926, 15.382], [6.929, 2.755, 15.808], [0.359, 8.781, 14.646], [10.267, 4.466, 12.22], [9.176, 6.942, 12.098], [4.223, 7.233, 15.787], [5.646, 3.806, 14.32], [1.527, 3.354, 15.737], [3.087, 7.657, 17.702]]}, "run_times": ["melt and quench of 2 cells with the learned potential PET-MAD, 64 runs (165 atoms): 2,067 to 12,737 s each on 4 vCPUs (AMD EPYC, Intel Xeon).", "r²SCAN relaxation in VASP, 128 runs (165 atoms): 1,001 to 4,158 s each on 16 vCPUs (AMD EPYC, Intel Xeon).", "HSE06 single point in VASP, 4 runs (165 atoms): 1,374 to 1,859 s each on 16 vCPUs (AMD EPYC, Intel Xeon)."]}